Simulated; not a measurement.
{"formula": "Zr2Ti4In3N3", "space_group": "C2/c", "property": "Bader charges", "method": {"name": "r²SCAN, with Bader's analysis of the density", "program": "our DFT code", "known_error": "In our tests on over 100 crystals, our DFT code's and VASP's mean charges of an element differed by 0.01 e in the median, and by about 0.3 e at most, in perchlorates, where our DFT code's match a calculation with all the electrons."}, "notes": ["A Bader charge is not an oxidation state: in a salt it's usually smaller, and in an alloy it also counts how the atoms share the space.", "Our own script averages the atoms' charges, and gives any maximum of the density on a bond between two like atoms of a non-metal or metalloid to those atoms.", "Electrons between the atoms, as in an electride, count as an atom's unless the density has a maximum there."], "values": {"mean_charges_e": {"Zr": 1.51, "Ti": 1.39, "In": -0.91, "N": -1.96}, "mean_basin_volumes_Å3": {"Zr": 14.4, "Ti": 10.6, "In": 25.4, "N": 12.2}}, "structure": {"cell": {"a": 9.459, "b": 5.46, "c": 14.585, "beta": 102.52}, "sites": [["Zr", "8f", 0.0511, 0.082, 0.9093], ["Ti", "8f", 0.1091, 0.4135, 0.0764], ["Ti", "8f", 0.2259, 0.4188, 0.4236], ["In", "4e", 0, 0.5489, 0.25], ["In", "8f", 0.1844, 0.1009, 0.2512], ["N", "4c", 0.25, 0.25, 0], ["N", "8f", 0.0858, 0.2569, 0.5]], "relaxed_in": "r²SCAN", "starting_structure": "a calculated one from the Open Quantum Materials Database"}, "ground_state": {"method": "r²SCAN", "program": "our DFT code", "energy_above_hull_meV_per_atom": 17, "magnetic_order": "none"}, "run_times": {"this_property": ["Our DFT code, r²SCAN single point with Bader charges (24 atoms, 243 k-points): 45 s on 16 vCPUs (Intel Xeon)."]}}